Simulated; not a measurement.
{"formula": "Zr2Ag2Zn15", "space_group": "R-3m", "property": "Bader charges", "method": {"name": "r²SCAN, with Bader's analysis of the density", "program": "our DFT code", "known_error": "In our tests on over 100 crystals, our DFT code's and VASP's mean charges of an element differed by 0.01 e in the median, and by about 0.3 e at most, in perchlorates, where our DFT code's match a calculation with all the electrons."}, "notes": ["Sites are numbered by element in the order of the structure's list, and are given only where an element's atoms differ by 0.05 e or more.", "A Bader charge is not an oxidation state: in a salt it's usually smaller, and in an alloy it also counts how the atoms share the space.", "Our own script averages the atoms' charges, and gives any maximum of the density on a bond between two like atoms of a non-metal or metalloid to those atoms.", "Electrons between the atoms, as in an electride, count as an atom's unless the density has a maximum there."], "structure": {"cell": {"a": 8.785, "c": 12.821}, "sites": [["Zr", "6c", 0, 0, 0.3447], ["Ag", "6c", 0, 0, 0.1079], ["Zn", "9d", 0.5, 0, 0.5], ["Zn", "18f", 0.3026, 0, 0], ["Zn", "18h", 0.1602, 0.8398, 0.4854]], "relaxed_in": "r²SCAN", "starting_structure": "a calculated one from the Alexandria database"}, "values": {"mean_charges_e": {"Zr": 1.47, "Ag": -0.43, "Zn": -0.14}, "charges_of_unlike_sites_e": {"Zn1": -0.03, "Zn2": -0.15, "Zn3": -0.18}, "mean_basin_volumes_Å3": {"Zr": 16.7, "Ag": 18.2, "Zn": 14.4}}, "ground_state": {"method": "r²SCAN", "program": "our DFT code", "energy_above_hull_meV_per_atom": 8, "magnetic_order": "none"}, "run_times": {"this_property": ["Our DFT code, r²SCAN single point with Bader charges (19 atoms, 400 k-points): 21 s on 16 vCPUs (AMD EPYC)."]}}